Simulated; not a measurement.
{"formula": "MgMn2Ga2", "space_group": "P4/mbm", "property": "electric field gradients and quadrupole couplings", "method": {"name": "r²SCAN", "program": "dft", "known_error": "In our tests on 74 crystals, none a known magnet or with a U, 83 quadrupole couplings lay typically 10% from the measured ones, but small ones can be far off, and in four salts with nearly degenerate d orbitals Fe's Mössbauer splittings were mostly 1.6 to 3 times too large."}, "notes": ["The gradients are for atoms at rest. Vzz is the tensor's principal value of largest size. A coupling is the size of eQVzz/h, for the isotope's tabulated quadrupole moment Q (Stone, IAEA, INDC(NDS)-0833, 2021).", "The gradients are those of the magnetic state, whose order, uneven filling of the orbitals or slight distortion can give a site a gradient or an asymmetry that the structure's symmetry forbids. Where it makes a site's atoms differ, the largest is given. An NQR line leaves out the hyperfine field of that order, which would split it.", "The remaining notes are on the crystal's structure and ground state.", "r²SCAN can give a metal moments that are too large, or that the real one lacks, and can choose the wrong order.", "r²SCAN's large moments on Mn made several metals' volumes over 5% too large in our tests."], "caution": "Some of these results are doubtful; see the notes after them.", "values": {"sites": {"Mg": {"Vzz_1e21_V_per_m2": -0.32, "asymmetry": 0.0, "isotope": "25Mg", "quadrupole_coupling_size_MHz": 1.52, "highest_NQR_line_MHz": 0.457}, "Mn": {"Vzz_1e21_V_per_m2": -4.22, "asymmetry": 0.95, "isotope": "55Mn", "quadrupole_coupling_size_MHz": 33.7, "highest_NQR_line_MHz": 8.99}, "Ga": {"Vzz_1e21_V_per_m2": 3.26, "asymmetry": 0.68, "Vzz_axis": "along c", "isotope": "69Ga", "quadrupole_coupling_size_MHz": 13.5, "highest_NQR_line_MHz": 7.23}}}, "structure": {"cell": {"a": 7.249, "c": 2.998}, "sites": [["Mg", "2a", 0, 0, 0], ["Mn", "4h", 0.1769, 0.6769, 0.5], ["Ga", "4g", 0.3762, 0.8762, 0]], "relaxed_in": "r²SCAN", "starting_structure": "a calculated one from the Alexandria database"}, "ground_state": {"method": "r²SCAN", "program": "dft", "energy_above_hull_meV_per_atom": 35, "magnetic_order": "ferromagnetic"}, "notes_on_the_results": {"notes": ["By Löwdin's projections, Ga's p orbital along the axis of Vzz holds 0.87 electrons, and the two across it 1.03 each on average. These counts move charge from anions to cations, so they compare only between sites with like neighbours, and to about 0.03 electron. In our tests an imbalance of under 0.2 electron followed the gradient poorly.", "At Mg and Mn, a coarser mesh of k-points may change the gradient by up to a quarter, or by 0.04 × 10²¹ V/m² where it is small.", "Where the asymmetry is near 1, Vzz's sign and axis say little."]}, "run_times": {"this_property": ["r²SCAN single point with electric field gradients, 2 runs (10 atoms, spin-polarised): 32 s (1,176 k-points) and 61 s (2,432 k-points) on 16 vCPUs (AMD EPYC).", "r²SCAN single point (10 atoms, 576 k-points, spin-polarised): 23 s on 16 vCPUs (AMD EPYC).", "Together these used 31 vCPU-minutes."]}}